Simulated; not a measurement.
{"formula": "Ti2MoSn", "space_group": "P4/mmm", "property": "electric field gradients and quadrupole couplings", "method": {"name": "r²SCAN", "program": "dft", "known_error": "In our tests on 74 crystals, 83 quadrupole couplings of various elements lay typically 10% from the measured ones, and within 25% four times in five, though small ones can be far off."}, "notes": ["The gradients are for atoms at rest. Vzz is the tensor's principal value of largest size. A coupling is the size of eQVzz/h, for the isotope's tabulated quadrupole moment Q (Stone, IAEA, INDC(NDS)-0833, 2021).", "Spin–orbit coupling is left out, which can move the gradients at and beside Sn. In our tests it moved some heavy elements' by next to nothing, and Bi's in Bi₂Se₃ by over half."], "caution": "Some of these results are doubtful; see the notes after them.", "structure": {"cell": {"a": 3.357, "c": 6.122}, "sites": [["Ti", "2g", 0, 0, 0.2269], ["Mo", "1c", 0.5, 0.5, 0], ["Sn", "1d", 0.5, 0.5, 0.5]], "relaxed_in": "r²SCAN", "starting_structure": "a calculated one from the Open Quantum Materials Database"}, "values": {"sites": {"Ti": {"Vzz_1e21_V_per_m2": -1.25, "asymmetry": 0.0, "Vzz_axis": "along c (towards a neighbouring Ti)", "isotope": "49Ti", "quadrupole_coupling_size_MHz": 7.48, "highest_NQR_line_MHz": 1.6}, "Mo": {"Vzz_1e21_V_per_m2": 9.63, "asymmetry": 0.0, "isotope": "95Mo", "quadrupole_coupling_size_MHz": 5.12, "highest_NQR_line_MHz": 1.54}, "Sn": {"Vzz_1e21_V_per_m2": -8.53, "asymmetry": 0.0}}}, "ground_state": {"method": "r²SCAN", "program": "dft", "energy_above_hull_meV_per_atom": 36, "magnetic_order": "none"}, "notes_on_the_results": {"notes": ["At Mo and Sn, a coarser mesh of k-points may change the gradient by up to a quarter, or by 0.04 × 10²¹ V/m² where it is small.", "The remaining notes are on the crystal's structure and ground state.", "The crystal lies 36 meV per atom above another structure of this formula, one built by analogy with a form of Ti₂NbSn, in space group Cmcm."]}, "run_times": {"this_property": ["r²SCAN single point with electric field gradients (4 atoms, 14,872 k-points): 16 s on 16 vCPUs (AMD EPYC).", "r²SCAN single point with electric field gradients (4 atoms, 5,776 k-points): 25 s on 4 vCPUs (AMD EPYC).", "Together these used 5.9 vCPU-minutes."]}}